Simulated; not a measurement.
{"material": "Ir(111) on Pt₂Si(101) (ThH₂ structure)", "family": "metal films on silicides and a germanide", "design": {"metal": "Ir(111)", "substrate": "Pt2Si(101)"}, "interface": "Ir(111) on Pt₂Si(101) (ThH₂ structure)", "metal_structure": "fcc", "model": "A clean film on a clean face, at 0 K. It is strained to a common cell with at least six of its atoms to a layer, and never to a smaller one or a multiple of that, even where the two lattices match, so it usually meets the face at many different sites. The work of adhesion is the work to part them, or twice the metal's surface energy if that is less. The contact angle follows from it by the Young–Dupré equation.", "method": "r²SCAN+rVV10 with PAW at 450 eV, in the DFT code. The learned potential PET-MAD searched for the face's reconstruction and the film's placing, and DFT relaxed the lowest that it found, with the ceramic's lower half held and the film's outer layers rigid. There is no dipole correction. Each material's crystal and surface energy, and an insulator's band edges, were calculated once beforehand, and aren't among this design's timed runs.", "check_against_measurements": {"summary": "No measurement of wetting was found for these crystals, so the values are unchecked. On insulating oxides and halides, the same method's changes were 0.73 J/m² off, against 0.84 for predicting none.", "properties": {}}, "work_of_adhesion_J_per_m2": 3.22, "work_to_part_J_per_m2": 3.22, "work_to_part_before_sides_relax_J_per_m2": 3.65, "work_to_part_by_PET_MAD_J_per_m2": 2.65, "contact_angle_degrees": 84, "metal_surface_energy_J_per_m2": 2.91, "ceramic_surface_energy_mean_of_both_faces_J_per_m2": 1.71, "first_layer_above_highest_ceramic_atom_angstrom": 2.17, "first_layer_to_nearest_ceramic_atom": {"Ir–Pt": {"least_angstrom": 2.53, "mean_angstrom": 2.7}, "Ir–Si": {"least_angstrom": 2.54, "mean_angstrom": 3.14}}, "in_the_top_angstrom_of_a_cell_of_the_bare_face": "1 Pt and 1 Si", "area_angstrom2": 56.0, "film_principal_strains": [0.0106, -0.0325], "angle_as_laid_between_film_shortest_in_plane_bond_and_face_shortest_repeat_degrees": 0.0, "k_mesh": [4, 4, 1], "crystals": ["Pt₂Si is indexed in I4/mmm, with a = 3.935 Å, c = 5.933 Å, as DFT relaxed it. It started from the Crystallography Open Database's entry 1539010, which PET-MAD relaxed first."], "structure_relaxed_by_PET_MAD": {"cell_angstrom": [[3.806, 6.887, 0.0], [-8.134, 0.0, 0.0], [0.0, 0.0, 27.831]], "elements": ["Pt", "Pt", "Pt", "Pt", "Si", "Si", "Si", "Si", "Pt", "Pt", "Pt", "Pt", "Pt", "Pt", "Pt", "Pt", "Si", "Si", "Si", "Si", "Pt", "Pt", "Pt", "Pt", "Pt", "Pt", "Pt", "Pt", "Si", "Si", "Si", "Si", "Pt", "Pt", "Pt", "Pt", "Ir", "Ir", "Ir", "Ir", "Ir", "Ir", "Ir", "Ir", "Ir", "Ir", "Ir", "Ir", "Ir", "Ir", "Ir", "Ir", "Ir", "Ir", "Ir", "Ir", "Ir", "Ir", "Ir", "Ir", "Ir", "Ir", "Ir", "Ir", "Ir", "Ir", "Ir", "Ir", "Ir", "Ir", "Ir", "Ir"], "positions_angstrom": [[-0.665, 2.613, 5.5], [-4.732, 2.613, 5.5], [1.238, 6.057, 5.5], [-2.829, 6.057, 5.5], [-2.668, 1.473, 6.004], [-6.735, 1.473, 6.004], [-0.765, 4.917, 6.004], [-4.832, 4.917, 6.004], [-0.567, 0.312, 6.941], [-4.634, 0.312, 6.941], [1.336, 3.756, 6.941], [-2.731, 3.756, 6.941], [-2.601, 1.436, 8.523], [-6.668, 1.436, 8.523], [-0.697, 4.88, 8.523], [-4.764, 4.88, 8.523], [-0.521, 0.288, 9.353], [-4.588, 0.288, 9.353], [1.382, 3.732, 9.353], [-2.685, 3.732, 9.353], [-0.632, 2.588, 10.188], [-4.673, 2.588, 10.2], [1.28, 6.047, 10.167], [-2.78, 6.023, 10.193], [-0.502, 0.288, 11.772], [-4.583, 0.291, 11.784], [1.391, 3.725, 11.732], [-2.67, 3.721, 11.824], [-0.594, 2.582, 12.778], [-4.618, 2.572, 12.838], [1.319, 6.036, 12.664], [-2.756, 5.999, 12.737], [-2.578, 1.393, 13.442], [-6.656, 1.432, 13.314], [-0.612, 4.903, 13.364], [-4.833, 4.901, 13.366], [-2.81, 7.476, 15.774], [2.608, 7.464, 15.715], [-0.244, 12.055, 15.802], [-0.104, 7.455, 15.703], [5.141, 12.031, 15.584], [-1.499, 9.756, 15.217], [2.39, 12.068, 15.792], [3.818, 9.756, 15.152], [1.165, 9.766, 15.722], [-2.895, 9.009, 17.926], [2.543, 9.0, 17.912], [-4.171, 6.717, 17.938], [-0.202, 9.007, 17.899], [1.26, 6.694, 17.906], [-1.641, 11.278, 17.899], [-1.445, 6.714, 17.941], [3.823, 11.27, 17.897], [1.096, 11.278, 17.955], [5.168, 10.537, 20.117], [2.456, 10.537, 20.117], [3.899, 8.241, 20.117], [-0.255, 10.537, 20.117], [1.187, 8.241, 20.117], [2.63, 5.945, 20.117], [-1.524, 8.241, 20.117], [-0.082, 5.945, 20.117], [-2.793, 5.945, 20.117], [-2.851, 7.476, 22.331], [2.572, 7.476, 22.331], [-0.313, 12.067, 22.331], [-0.139, 7.476, 22.331], [5.11, 12.067, 22.331], [-1.582, 9.771, 22.331], [2.398, 12.067, 22.331], [3.841, 9.771, 22.331], [1.13, 9.771, 22.331]]}, "structure_relaxed_by_DFT": {"cell_angstrom": [[3.806, 6.887, 0.0], [-8.134, 0.0, 0.0], [0.0, 0.0, 27.831]], "elements": ["Pt", "Pt", "Pt", "Pt", "Si", "Si", "Si", "Si", "Pt", "Pt", "Pt", "Pt", "Pt", "Pt", "Pt", "Pt", "Si", "Si", "Si", "Si", "Pt", "Pt", "Pt", "Pt", "Pt", "Pt", "Pt", "Pt", "Si", "Si", "Si", "Si", "Pt", "Pt", "Pt", "Pt", "Ir", "Ir", "Ir", "Ir", "Ir", "Ir", "Ir", "Ir", "Ir", "Ir", "Ir", "Ir", "Ir", "Ir", "Ir", "Ir", "Ir", "Ir", "Ir", "Ir", "Ir", "Ir", "Ir", "Ir", "Ir", "Ir", "Ir", "Ir", "Ir", "Ir", "Ir", "Ir", "Ir", "Ir", "Ir", "Ir"], "positions_angstrom": [[-0.665, 2.613, 5.5], [-4.732, 2.613, 5.5], [1.238, 6.057, 5.5], [-2.829, 6.057, 5.5], [-2.668, 1.473, 6.004], [-6.735, 1.473, 6.004], [-0.765, 4.917, 6.004], [-4.832, 4.917, 6.004], [-0.567, 0.312, 6.941], [-4.634, 0.312, 6.941], [1.336, 3.756, 6.941], [-2.731, 3.756, 6.941], [-2.601, 1.436, 8.523], [-6.668, 1.436, 8.523], [-0.697, 4.88, 8.523], [-4.764, 4.88, 8.523], [-0.521, 0.288, 9.353], [-4.588, 0.288, 9.353], [1.382, 3.732, 9.353], [-2.685, 3.732, 9.353], [-0.626, 2.579, 10.182], [-4.667, 2.58, 10.194], [1.289, 6.042, 10.163], [-2.776, 6.021, 10.181], [-0.48, 0.278, 11.757], [-4.574, 0.273, 11.765], [1.402, 3.704, 11.704], [-2.653, 3.707, 11.79], [-0.579, 2.554, 12.804], [-4.587, 2.546, 12.836], [1.34, 6.011, 12.653], [-2.73, 5.975, 12.769], [-2.56, 1.372, 13.374], [-6.634, 1.439, 13.273], [-0.593, 4.864, 13.304], [-4.809, 4.864, 13.293], [-2.792, 7.454, 15.676], [2.605, 7.471, 15.611], [-0.226, 12.063, 15.691], [-0.073, 7.458, 15.604], [5.166, 12.031, 15.48], [-1.515, 9.768, 15.266], [2.404, 12.078, 15.681], [3.885, 9.757, 15.24], [1.184, 9.758, 15.615], [-2.882, 9.014, 17.789], [2.552, 9.005, 17.787], [-4.156, 6.715, 17.805], [-0.184, 9.009, 17.777], [1.276, 6.698, 17.776], [-1.622, 11.286, 17.78], [-1.429, 6.71, 17.815], [3.83, 11.28, 17.78], [1.112, 11.284, 17.822], [5.179, 10.543, 19.998], [2.467, 10.543, 19.998], [3.91, 8.247, 19.998], [-0.244, 10.543, 19.998], [1.199, 8.247, 19.998], [2.641, 5.952, 19.998], [-1.513, 8.247, 19.998], [-0.07, 5.952, 19.998], [-2.782, 5.952, 19.998], [-2.84, 7.482, 22.212], [2.583, 7.482, 22.212], [-0.302, 12.074, 22.212], [-0.128, 7.482, 22.212], [5.121, 12.074, 22.212], [-1.571, 9.778, 22.212], [2.41, 12.074, 22.212], [3.852, 9.778, 22.212], [1.141, 9.778, 22.212]]}, "run_times": ["search of a film's placings with PET-MAD (72 atoms): 51 s on 16 vCPUs (AMD EPYC).", "r²SCAN+rVV10 relaxation of a slab, 5 runs (36 to 72 atoms): 19 to 212 s each on 16 vCPUs (AMD EPYC)."]}